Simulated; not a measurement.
{"formula": "NbN", "space_group": "Fm-3m", "property": "dilute substitutional solute", "of": {"solute": "Cu"}, "method": {"name": "r²SCAN supercell, relaxed in a fixed cell and corrected for its strain", "program": "dft", "known_error": "In pure non-magnetic metals, plain r²SCAN missed 22 measured heats of solution by 0.13 eV on average and up to 0.5, 32 changes of volume by 0.6 Å³ and up to 3.8, with transition metals' the worst, and 18 bindings with a vacancy by 0.07 eV and up to 0.2, and all three heats at saturation were 0.3 to 0.7 eV too high; no compound was checked."}, "notes": ["One atom of Cu took the place of one of Nb or N in a supercell of 54 atoms that repeats every 9.4 Å, and the atoms were relaxed in the fixed cell. Each of two unlike sites was calculated.", "No site between the atoms was calculated. Each relaxation kept its starting symmetry, so a lower form with less would have been missed. Zero-point motion and the entropy of vibrations are left out.", "The remaining notes are on the crystal's structure and ground state.", "A real form can lie above another if it is made at high pressure or temperature. DFT can also misrank two forms, as r²SCAN puts rutile above anatase, and hcp Co above bcc."], "caution": "The crystal's structure or ground state is in some doubt; see the notes after the results.", "structure": {"cell": {"a": 4.411}, "sites": [["Nb", "4a", 0, 0, 0], ["N", "4b", 0.5, 0.5, 0.5]], "relaxed_in": "r²SCAN", "starting_structure": "a measured one from the Crystallography Open Database"}, "values": {"replaces": "Nb", "heat_of_solution_from_its_element_eV": 1.5, "chemical_potential_of_the_replaced_atom_for_that_heat_from_its_element_eV": -0.69, "heat_of_solution_at_saturation_eV": 1.5, "change_of_volume_Å3_per_solute_atom": -2.1, "strongest_binding_with_a_neighbouring_vacancy_that_is_not_rare_at_that_chemical_potential_eV": null}, "ground_state": {"method": "r²SCAN", "program": "dft", "energy_above_hull_meV_per_atom": 231, "magnetic_order": "none"}, "notes_on_the_results": {"notes": ["With a vacancy of N at 2.21 Å, a check fails. The crystal itself has a lower form, into which the defect lets it relax. With the atom put back, the supercell of 54 atoms relaxes to 21 meV per atom under the crystal, or 1.16 eV in all. There N has moved furthest, by 0.24 Å, and to within 0.1 Å the space group is I4mm. The electrons or holes that it frees crowd the bands of so small a supercell, which can make its energy far too high. So any figure below for the binding energy is only as calculated, and doesn't count as a value.", "Its heat of solution on Nb is 1.50 eV, counted from fcc Cu (space group Fm-3m). That is for the growth of the host that favours the solute most, with a chemical potential, counted from the element at 0 K, of −0.69 eV for Nb, in equilibrium with solid Nb₅N₆ from the Materials Project. It would be 2.76 eV on N, in the growth that favours each. None of the compounds of Cu that were calculated would form first in that growth, so the heat at saturation is the same. The higher that is, the less dissolves. The host lies 128 meV per atom above its competing phases, which set the chemical potentials. Its own atoms' are on average that much higher, and one element's may be several times that, which would shift the heats.", "Relaxing moves the nearest atoms: 6 N by 0.01 Å inwards on average. By the cell's stress and the host's bulk modulus, each atom of Cu would shrink the crystal by 2.1 Å³, or 19% of a mean atom's volume. The Cu has next to no moment.", "Its binding energy with a vacancy of N at 2.21 Å is −0.64 eV, so they repel. There the Cu, which is on Nb, moves 1.00 Å towards the empty site, which is 45% of the way. With other neighbours it is −0.17 eV for Nb at 3.12 Å. Each is counted from the solute and the vacancy in cells of their own, with every cell corrected for its strain. With the vacancy of N at 2.21 Å, the Cu has gone 45% of the way to that site, and the pair might part more easily by leaving it there. A lone vacancy takes −1.14 eV on N and −0.74 eV on Nb, in the growth for which the heat of solution is given. A kind that takes over 0.3 eV more than the cheapest is rare, and its binding doesn't count.", "With a vacancy of Nb at 3.12 Å, a check fails. The crystal itself has a lower form, into which the defect lets it relax. With the atom put back, the supercell of 54 atoms relaxes to 26 meV per atom under the crystal, or 1.39 eV in all. There Nb has moved furthest, by 0.23 Å, and to within 0.1 Å the space group is Imm2. The electrons or holes that it frees crowd the bands of so small a supercell, which can make its energy far too high. That bears on no value, but does on any figure above for that site or pair.", "The remaining notes are on the crystal's structure and ground state.", "The crystal lies 231 meV per atom above another structure of this formula, one built by analogy with a form of TaN, in space group P-62m.", "Another structure of this formula, one from the Materials Project in space group P-6m2, lies 225 meV per atom below the crystal."]}, "run_times": {"this_property": ["Choice of a supercell: 3 s on 16 vCPUs (AMD EPYC).", "r²SCAN single point, 5 runs: from 5 s (2 atoms, 18×18×18 k-mesh) to 57 s (53 atoms, 6×6×6 k-mesh) on 4 vCPUs, summing to 1.8 min.", "r²SCAN single point, 14 runs: from 13 s (54 atoms, 3×3×3 k-mesh, spin-polarised) to 1.8 min (53 atoms, 6×6×6 k-mesh) on 16 vCPUs (AMD EPYC), summing to 9.4 min.", "r²SCAN relaxation in a fixed cell, 10 runs (3×3×3 k-mesh): from 11 s (54 atoms, 4 steps) to 78 s (53 atoms, 16 steps) on 16 vCPUs, summing to 5.4 min.", "r²SCAN relaxation in a fixed cell (53 atoms, 3×3×3 k-mesh, 8 steps): 3 s on one H100 GPU.", "r²SCAN relaxation in a fixed cell (54 atoms, 3×3×3 k-mesh, 4 steps): 23 s on 4 vCPUs (AMD EPYC 9R45).", "Together these used 4.1 vCPU-hours and 3 s of an H100.", "Its runs, timed or not, include those on the perfect crystal, but not any shared ones behind its elements' energies and its competing phases."]}}